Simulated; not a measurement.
{"fragment": "CH3CH2CHC", "formula": "C4H6", "face": "Ru(10-11)", "about": "Part of a network of reactions for the thermal atomic layer deposition of Ru on itself. The slab was cut from the crystal at rev-vdW-DF2's lattice (a = 2.711, c = 4.276 Å), and is 6.5 Å thick, with its lowest 50% of atoms held. In rev-vdW-DF2 its surface energy is 10% above that of the lowest face that was tried, (0001). In rev-vdW-DF2's tests of this slab with Cl, CO and an adatom, a finer k-mesh than the energies' moved an energy of adsorption by up to 0.02 eV (1.0%), a wider cell (where the site was the same) by 0.008 eV (0.4%), and more held layers by 0.09 eV (4.8%), where the percentages are of those energies' mean size.", "method": "Plane-wave PAW DFT. rev-vdW-DF2 made the structures and vibrations, from starts that learned potentials proposed, and r²SCAN+rVV10, optB88-vdW and RPBE are single points on those structures. optB88-vdW is close kin to rev-vdW-DF2, so their agreement shows little, and RPBE has no dispersion, so it binds large fragments too weakly. A star marks what is adsorbed. Each fragment is alone in its cell on a clean face, where a film that grows is crowded and rough. Energies are electronic, with no zero-point energy unless they say so. The slab is Ru56, with its lowest 28 atoms held, in a cell of 0.93 nm² by 25 Å, with a dipole correction. Its k-mesh is 2×2 shifted for structures and 3×3 for energies, which are extrapolated from a Gaussian smearing of 0.2 eV. Each energy had a search for lower electronic states. rev-vdW-DF2's also tested for a magnet, and the other methods have spin only where it found one. Free molecules and solids were relaxed in rev-vdW-DF2 too, in cells and meshes of their own, and each method has one cutoff for them and the slab. Atoms count as bonded within 1.22 times the sum of their covalent radii plus 0.1 Å, and hollows of different stacking aren't told apart. Wavenumbers are with the slab held still, so by the reduced mass the stretch of a bond to one of its atoms is too low, by up to about half where that atom is much the lighter.", "search": "The learned potential PET-MAD relaxed 112 starts, which were made by docking it at random sites. It then tried 64 changes to the lowest. Another learned potential relaxed 144 more starts. DFT relaxed 4 of the proposed structures.", "known_errors": ["Against 9 binding energies of H, O and small molecules on Ru, Rh and Ir, derived from measurements, the mean absolute error was 0.33 eV (29% of the mean size) in rev-vdW-DF2, 0.49 (43%) in r²SCAN+rVV10, 0.33 (29%) in optB88-vdW and 0.29 (25%) in RPBE. In rev-vdW-DF2, all of them were too strong. RPBE's error is mostly that of NH₃ and two alkanes, which it binds too weakly or not at all. In rev-vdW-DF2, 7 differences between them of over 0.2 eV (0.61 on average) were 25% off, and 100% had the right sign. So rev-vdW-DF2 missed our pass mark (0.2 eV and 25%, with differences under 50% off and 85% right in sign). Trends between faces are barely tested. No measured case had a halogen, a precursor or a large ligand, or was on Mo or a compound.", "A random 75 early fragments were searched again, about three times as hard and from another seed. In rev-vdW-DF2 that found a state over 0.1 eV lower (3% of a mean formation energy) in 6 of them, by at most 0.8 eV. The larger ones among them had had about 50 to 65 starts on PET-MAD, where later ones have 112."], "formation_energy_eV": {"reaction": "4 CH4(g) → CH3CH2CHC* + 5 H2(g)", "rev-vdW-DF2": 2.1, "r²SCAN+rVV10": 2.36, "optB88-vdW": 2.17, "RPBE": 3.47, "range": "1.37 eV, 54% of their mean size (0.26 eV without RPBE)", "signs": "agree"}, "in_rev-vdW-DF2": {"bonded": "C to 4 Ru; C to 1 Ru", "bonds_to_the_slab_Å": {"C1–Ru(s)": [2.11, 2.13, 2.14, 2.23], "C2–Ru(s)": [2.27]}, "own_bonds_Å": {"C1–C2": 1.42, "C2–C4": 1.51, "C4–C7": 1.53}, "bader_charge_e": -0.58, "bader_charges_e": {"C1": -0.57, "C2": -0.1, "C4": 0.05, "C7": 0.03}, "work_function_eV": {"clean": 5.2, "with_it": 4.69}, "d_band_centre_of_the_bonded_atoms_when_clean_eV": -1.38, "largest_move_of_a_slab_atom_Å": 0.11, "wavenumbers_cm-1": "56 75 123 195 221 246 338 368 422 557 743 769 858 996 1035 1072 1184 1215 1270 1340 1351 1393 1419 1429 2856 2863 2903 2954 2973 3014", "poses_and_their_eV_above_it_on_the_structures_mesh": [["C to 4 Ru; C to 1 Ru", 0.0], ["C to 4 Ru; C to 1 Ru", 0.03], ["C to 4 Ru; C to 1 Ru", 0.06]], "structure_Å": "C1 0.00 0.00 0.91; C2 -0.48 -0.70 2.05; H3 -1.35 -0.28 2.58; C4 0.36 -1.62 2.91; H5 1.27 -1.90 2.36; H6 0.69 -1.04 3.79; C7 -0.38 -2.87 3.38; H8 -1.33 -2.62 3.87; H9 0.23 -3.45 4.08; H10 -0.62 -3.52 2.52; Ru(s) 1.30 1.28 -0.21; Ru(s) 1.32 -1.37 -0.25; Ru(s) -1.34 -1.44 0.09; Ru(s) -1.35 1.36 0.03"}, "run_times": ["a search for a fragment's poses with the learned potential PET-MAD (66 atoms): 488 s on 16 vCPUs (Intel Xeon).", "relaxations with a learned potential, and not DFT (66 atoms): 25 s on one shared H100.", "rev-vdW-DF2 relaxation of a slab, 5 runs (56 to 66 atoms): 27 to 413 s each on 16 vCPUs (AMD EPYC, Intel Xeon).", "rev-vdW-DF2 single point on a slab, with a search for lower electronic states, 3 runs (56 to 66 atoms): 19 to 1,398 s each on 16 vCPUs (AMD EPYC, Intel Xeon).", "r²SCAN+rVV10 single point on a slab, with a search for lower electronic states, 2 runs (56 to 66 atoms): 107 to 475 s each on 16 vCPUs (AMD EPYC, Intel Xeon).", "optB88-vdW single point on a slab, with a search for lower electronic states, 2 runs (56 to 66 atoms): 46 to 68 s each on 16 vCPUs (AMD EPYC, Intel Xeon).", "RPBE single point on a slab, with a search for lower electronic states, 2 runs (56 to 66 atoms): 29 to 101 s each on 16 vCPUs (AMD EPYC, Intel Xeon).", "rev-vdW-DF2 force constants of an adsorbate by finite differences in the DFT code, 2 runs (66 atoms): 591 to 1,897 s each on 16 vCPUs (AMD EPYC, Intel Xeon)."]}